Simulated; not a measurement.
{"formula": "Sr2CoO3Cl", "space_group": "P2_1/m", "property": "effective masses", "method": {"name": "r²SCAN+U without spin–orbit coupling or phonons, as the bare bands' conductivity masses, averaged over each edge's carriers at 300 K", "program": "The DFT code and BoltzTraP2 26.3.1"}, "notes": ["A carrier's mass is the harmonic mean over directions.", "The distance to the next band is the least at one k-point, among the states within 0.1 eV of the edge.", "The moments are held in their order, which a real crystal may have lost at 300 K. Another order, even of nearly the same energy, can halve or double a heavy mass.", "Values are capped at 50 mₑ. A heavier mass is only rough, and the interpolation's noise can make it far too light.", "These masses can depend strongly on the U, and with the same U two codes differed by a quarter in one of our tests. Real carriers in such a crystal may hop as small polarons, which are left out.", "The remaining notes are on the crystal's structure and ground state.", "A real form can lie above another if it is made at high pressure or temperature. DFT can also misrank two forms, as r²SCAN puts rutile above anatase, and hcp Co above bcc.", "In our tests on oxides, the gap in r²SCAN with a U missed measured ones by 0.5 eV on average, and was about as often too wide as too narrow.", "r²SCAN+U can choose the wrong magnetic order, or give one to a crystal that really has none.", "With a U, an order of the d orbitals can distort a crystal far more than it really does."], "caution": "Some of these results are doubtful; see the notes after them.", "structure": {"cell": {"a": 3.866, "b": 3.973, "c": 14.305, "beta": 90.62}, "sites": [["Sr", "2e", 0.2423, 0.25, 0.342], ["Sr", "2e", 0.2432, 0.25, 0.0987], ["Co", "2e", 0.2637, 0.25, 0.797], ["O", "2e", 0.2387, 0.25, 0.9258], ["O", "2e", 0.7365, 0.25, 0.2252], ["O", "2e", 0.7548, 0.25, 0.7702], ["Cl", "2e", 0.2532, 0.25, 0.5771]], "relaxed_in": "r²SCAN+U (U = 2.3 eV on Co)", "starting_structure": "a measured one from the Crystallography Open Database"}, "values": {"electron_mass_mₑ": 8.5, "electron_masses_by_direction_mₑ": {"along a": 3.6, "along b": 13, "along c": "over 50"}, "electron_density_of_states_mass_mₑ": 8.9, "effective_density_of_conduction_states_at_300_K_per_cm3": 6.7e+20, "distance_to_the_next_conduction_band_of_its_spin_eV": 0.02, "hole_mass_mₑ": 1.9, "hole_masses_by_direction_mₑ": {"along b": 0.87, "along a": 2.6, "along c": "over 50"}, "hole_density_of_states_mass_mₑ": 4.4, "effective_density_of_valence_states_at_300_K_per_cm3": 2.3e+20, "distance_to_the_next_valence_band_of_its_spin_eV": 0.01}, "ground_state": {"method": "r²SCAN+U", "program": "dft", "energy_above_hull_meV_per_atom": 7, "magnetic_order": "antiferromagnetic"}, "notes_on_the_results": {"notes": ["Electrons: 3.61 mₑ along a, 13.0 along b and 2100 along c, with a harmonic mean of 8.46. Their density-of-states mass, with all bands and valleys, is 8.93 mₑ. At the edge's own wavevector, the next band of its spin lies 0.02 eV higher. Among the states within 0.1 eV of the edge, that vertical distance is no smaller.", "Holes: 0.87 mₑ along b, 2.56 along a and 320 along c, with a harmonic mean of 1.94. Their density-of-states mass, with all bands and valleys, is 4.44 mₑ. At the edge's own wavevector, the next band of its spin lies 0.03 eV lower. Among the states within 0.1 eV of the edge, that vertical distance falls to about 0.01 eV.", "The gap of these bands, 1.48 eV, is well under HSE06's, 2.88, but HSE06 can overstate the gaps of such compounds, so either may be the nearer.", "The magnetic cell is twice as large as the crystal's primitive cell. That folds the bands, so the next band can be the same one, brought from another wavevector.", "The remaining notes are on the crystal's structure and ground state.", "The crystal's relaxation began in space group P4/nmm with 14 atoms in the primitive cell, and didn't keep that symmetry.", "The crystal lies 7 meV per atom above another structure of this formula, one from our own calculations in space group Ibca."], "on_the_method": {"known_error": "We have no test on magnets or on bands as narrow as its electrons', whose masses depend strongly on the functional and the U, and whose real carriers often hop as small polarons."}}, "run_times": {"this_property": ["r²SCAN+U single point with band energies, 6 runs (28 atoms, 100 k-points, spin-polarised): from 34 s (bands at 1 k-point) to 1.9 min (bands at 320 k-points) on 16 vCPUs (AMD EPYC), summing to 8.4 min.", "BoltzTraP2, band interpolation and Boltzmann transport (28 atoms, 16 bands, 596 irreducible k-points): 9 s on 4 vCPUs (AMD EPYC).", "Together these used 2.2 vCPU-hours."]}}